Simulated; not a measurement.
{"series": "Ions by the loss of O from WO(NH2)ₙ, in the gas", "what_changes": "the number of NH2 ligands, n", "about": "These values are gathered from the members' own records, and the series may have further members that aren't given here. A pair of members is compared in the methods that have both. The methods disagree on it if two put it in opposite orders, each by more than any stated margin, and it's otherwise too close to tell if one is within that margin. Signs are counted likewise. A percentage is null where the mean size is within the margin. Agreement between methods doesn't show that they're right.", "quantities": [{"quantity": "the threshold at 0 K of dissociative attachment, with the electron on what is lost, in eV", "methods_and_checks": ["A threshold is the least energy that an electron has to bring for the parts at rest, with no barrier or resonance calculated, and a negative one means that the step gives out energy. Single points in PySCF, in a triple-zeta basis with diffuse functions (quadruple zeta for CCSD(T)), on ωB97X-D3(BJ) structures, with a shared spin–orbit shift and, unless the value is vertical, zero-point energy. A member may never have been made. Each ion has the lowest form that any start reached. Other isomers weren't searched for, and may lie lower. Thresholds of attachment aren't checked against measurements."], "members": [{"member": "e⁻ + WO → W + O⁻", "note": "The methods disagree on the spin of WO: the singlet is lower in r²SCAN-D4, by up to 0.03 eV. The relaxed WO is taken as the triplet in every method. CCSD(T) is unsure, since its triples move it by 0.64 eV for this value. Its own record has more doubts.", "ωB97M-V": 5.84, "PBE0-D3(BJ)": 5.44, "r²SCAN-D4": 5.44, "B2GP-PLYP-D3(BJ)": 6.26, "CCSD(T)": 6.01}, {"member": "e⁻ + WO(NH2) → W(NH2) + O⁻", "note": "The methods disagree on the spin of W(NH2): the sextet is lower in PBE0-D3(BJ) and r²SCAN-D4, by up to 0.19 eV. The relaxed W(NH2) is taken as the quartet in every method.", "ωB97M-V": 5.72, "PBE0-D3(BJ)": 6.07, "r²SCAN-D4": 6.38, "B2GP-PLYP-D3(BJ)": 6.17, "CCSD(T)": 5.97}, {"member": "e⁻ + WO(NH2)2 → W(NH2)2 + O⁻", "note": "The methods disagree on the spin of W(NH2)2: the triplet is lower in ωB97M-V, by up to 0.04 eV. The relaxed W(NH2)2 is taken as the quintet in every method.", "ωB97M-V": 6.53, "PBE0-D3(BJ)": 6.36, "r²SCAN-D4": 6.61, "B2GP-PLYP-D3(BJ)": 6.93, "CCSD(T)": 6.7}], "agreement": {"margin": 0.05, "all methods": {"on_each_member's_sign": {"agree": 3, "disagree": 0}, "on_each_pair's_order": {"agree": 2, "disagree": 1}}, "PBE0-D3(BJ) against ωB97M-V": {"on_each_member's_sign": {"agree": 3, "disagree": 0}, "on_each_pair's_order": {"agree": 2, "disagree": 1}, "mean_difference": -0.0733, "mean_absolute_difference_as_percent_of_the_mean_size": 5.1, "mean_absolute_difference_in_changes_between_members_as_percent_of_their_mean_size": 92.6}, "r²SCAN-D4 against ωB97M-V": {"on_each_member's_sign": {"agree": 3, "disagree": 0}, "on_each_pair's_order": {"agree": 2, "disagree": 1}, "mean_difference": 0.113, "mean_absolute_difference_as_percent_of_the_mean_size": 6.3, "mean_absolute_difference_in_changes_between_members_as_percent_of_their_mean_size": 130.9}, "B2GP-PLYP-D3(BJ) against ωB97M-V": {"on_each_member's_sign": {"agree": 3, "disagree": 0}, "on_each_pair's_order": {"agree": 3, "disagree": 0}, "mean_difference": 0.423, "mean_absolute_difference_as_percent_of_the_mean_size": 7.0, "mean_absolute_difference_in_changes_between_members_as_percent_of_their_mean_size": 6.2}, "CCSD(T) against ωB97M-V": {"on_each_member's_sign": {"agree": 3, "disagree": 0}, "on_each_pair's_order": {"agree": 2, "disagree": 0, "too_close_to_tell": 1}, "mean_difference": 0.197, "mean_absolute_difference_as_percent_of_the_mean_size": 3.3, "mean_absolute_difference_in_changes_between_members_as_percent_of_their_mean_size": 9.9}}}, {"quantity": "the threshold at 0 K of dissociative ionisation, in eV", "methods_and_checks": ["A threshold is the least energy that an electron has to bring for the parts at rest, with no barrier or resonance calculated, and a negative one means that the step gives out energy. Single points in PySCF, in a triple-zeta basis with diffuse functions (quadruple zeta for CCSD(T)), on ωB97X-D3(BJ) structures, with a shared spin–orbit shift and, unless the value is vertical, zero-point energy. A member may never have been made. Each ion has the lowest form that any start reached. Other isomers weren't searched for, and may lie lower. The check that follows covers only the members that are marked as within it. On 16 measured thresholds of dissociative ionisation (of halomethanes, three hydrides and three carbonyls), ωB97M-V is off by a mean of 0.25 eV (2.1%), which passes the limit of 3% that was set beforehand, as do its trends."], "members": [{"member": "e⁻ + WO → W⁺ + O + 2 e⁻", "note": "The methods disagree on the spin of WO: the singlet is lower in r²SCAN-D4, by up to 0.03 eV. The relaxed WO is taken as the triplet in every method. CCSD(T) is unsure, since its triples move it by 0.89 eV for this value. Its own record has more doubts.", "ωB97M-V": 14.89, "PBE0-D3(BJ)": 14.62, "r²SCAN-D4": 14.85, "B2GP-PLYP-D3(BJ)": 15.16, "CCSD(T)": 15.04}, {"member": "e⁻ + WO(NH2) → W(NH2)⁺ + O + 2 e⁻", "ωB97M-V": 14.16, "PBE0-D3(BJ)": 14.04, "r²SCAN-D4": 14.35, "B2GP-PLYP-D3(BJ)": 14.37, "CCSD(T)": 14.26}, {"member": "e⁻ + WO(NH2)2 → W(NH2)2⁺ + O + 2 e⁻", "note": "CCSD(T) is unsure, since its triples move it by 0.66 eV for this value.", "ωB97M-V": 14.47, "PBE0-D3(BJ)": 14.2, "r²SCAN-D4": 14.48, "B2GP-PLYP-D3(BJ)": 14.71, "CCSD(T)": 14.64}], "agreement": {"margin": 0.05, "all methods": {"on_each_member's_sign": {"agree": 3, "disagree": 0}, "on_each_pair's_order": {"agree": 3, "disagree": 0}}, "PBE0-D3(BJ) against ωB97M-V": {"on_each_member's_sign": {"agree": 3, "disagree": 0}, "on_each_pair's_order": {"agree": 3, "disagree": 0}, "mean_difference": -0.22, "mean_absolute_difference_as_percent_of_the_mean_size": 1.5, "mean_absolute_difference_in_changes_between_members_as_percent_of_their_mean_size": 20.5}, "r²SCAN-D4 against ωB97M-V": {"on_each_member's_sign": {"agree": 3, "disagree": 0}, "on_each_pair's_order": {"agree": 3, "disagree": 0}, "mean_difference": 0.0533, "mean_absolute_difference_as_percent_of_the_mean_size": 0.6, "mean_absolute_difference_in_changes_between_members_as_percent_of_their_mean_size": 31.5}, "B2GP-PLYP-D3(BJ) against ωB97M-V": {"on_each_member's_sign": {"agree": 3, "disagree": 0}, "on_each_pair's_order": {"agree": 3, "disagree": 0}, "mean_difference": 0.24, "mean_absolute_difference_as_percent_of_the_mean_size": 1.7, "mean_absolute_difference_in_changes_between_members_as_percent_of_their_mean_size": 8.2}, "CCSD(T) against ωB97M-V": {"on_each_member's_sign": {"agree": 3, "disagree": 0}, "on_each_pair's_order": {"agree": 3, "disagree": 0}, "mean_difference": 0.14, "mean_absolute_difference_as_percent_of_the_mean_size": 1.0, "mean_absolute_difference_in_changes_between_members_as_percent_of_their_mean_size": 9.6}}}, {"quantity": "the threshold at 0 K of dissociative attachment, with the electron on what remains, in eV", "methods_and_checks": ["A threshold is the least energy that an electron has to bring for the parts at rest, with no barrier or resonance calculated, and a negative one means that the step gives out energy. Single points in PySCF, in a triple-zeta basis with diffuse functions (quadruple zeta for CCSD(T)), on ωB97X-D3(BJ) structures, with a shared spin–orbit shift and, unless the value is vertical, zero-point energy. A member may never have been made. Each ion has the lowest form that any start reached. Other isomers weren't searched for, and may lie lower. Thresholds of attachment aren't checked against measurements."], "members": [{"member": "e⁻ + WO → W⁻ + O", "note": "The methods disagree on the spin of WO: the singlet is lower in r²SCAN-D4, by up to 0.03 eV. The relaxed WO is taken as the triplet in every method. The spin–orbit shift, which is only rough for a transition metal's ions, is 0.15 eV for this value.", "ωB97M-V": 6.25, "PBE0-D3(BJ)": 6.05, "r²SCAN-D4": 6.23, "B2GP-PLYP-D3(BJ)": 6.62, "CCSD(T)": 6.31}, {"member": "e⁻ + WO(NH2) → W(NH2)⁻ + O", "ωB97M-V": 6.66, "PBE0-D3(BJ)": 6.83, "r²SCAN-D4": 7.18, "B2GP-PLYP-D3(BJ)": 7.08, "CCSD(T)": 6.77}, {"member": "e⁻ + WO(NH2)2 → W(NH2)2⁻ + O", "ωB97M-V": 7.17, "PBE0-D3(BJ)": 7.19, "r²SCAN-D4": 7.64, "B2GP-PLYP-D3(BJ)": 7.57, "CCSD(T)": 7.25}], "agreement": {"margin": 0.05, "all methods": {"on_each_member's_sign": {"agree": 3, "disagree": 0}, "on_each_pair's_order": {"agree": 3, "disagree": 0}}, "PBE0-D3(BJ) against ωB97M-V": {"on_each_member's_sign": {"agree": 3, "disagree": 0}, "on_each_pair's_order": {"agree": 3, "disagree": 0}, "mean_difference": -0.00333, "mean_absolute_difference_as_percent_of_the_mean_size": 1.9, "mean_absolute_difference_in_changes_between_members_as_percent_of_their_mean_size": 40.2}, "r²SCAN-D4 against ωB97M-V": {"on_each_member's_sign": {"agree": 3, "disagree": 0}, "on_each_pair's_order": {"agree": 3, "disagree": 0}, "mean_difference": 0.323, "mean_absolute_difference_as_percent_of_the_mean_size": 5.0, "mean_absolute_difference_in_changes_between_members_as_percent_of_their_mean_size": 58.7}, "B2GP-PLYP-D3(BJ) against ωB97M-V": {"on_each_member's_sign": {"agree": 3, "disagree": 0}, "on_each_pair's_order": {"agree": 3, "disagree": 0}, "mean_difference": 0.397, "mean_absolute_difference_as_percent_of_the_mean_size": 5.9, "mean_absolute_difference_in_changes_between_members_as_percent_of_their_mean_size": 5.4}, "CCSD(T) against ωB97M-V": {"on_each_member's_sign": {"agree": 3, "disagree": 0}, "on_each_pair's_order": {"agree": 3, "disagree": 0}, "mean_difference": 0.0833, "mean_absolute_difference_as_percent_of_the_mean_size": 1.2, "mean_absolute_difference_in_changes_between_members_as_percent_of_their_mean_size": 5.4}}}]}